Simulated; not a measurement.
{"formula": "YB12", "space_group": "Fm-3m", "property": "vacancy", "of": {"defect": "B vacancy", "charge": 0}, "method": {"name": "r²SCAN supercell, relaxed in a fixed cell", "program": "dft", "known_error": "In 25 pure metals the vacancy's energy was 0.3 eV from the measured one on average and up to 1.1 eV off; no alloy or metallic compound was checked, and of magnetic compounds only two oxides, whose O vacancies were 0.3 and 0.9 eV too high."}, "notes": ["It is in a supercell of 104 atoms that repeats every 10.6 Å.", "Its cell was run without spin, so no moment was looked for.", "In the compound the chemical potential of B is at most its element's, and wherever it is lower, the vacancy costs less by as much."], "values": {"formation_energy_with_its_atom_put_in_its_element_eV": 3.63, "the_same_with_no_atom_moved_eV": 4.16, "element_as": "α-rhombohedral B (space group R-3m)", "change_of_net_moment_muB": null}, "structure": {"cell": {"a": 7.49}, "sites": [["Y", "4a", 0, 0, 0], ["B", "48i", 0.5, 0.1689, 0.1689]], "relaxed_in": "r²SCAN", "starting_structure": "a measured one from the Crystallography Open Database"}, "ground_state": {"method": "r²SCAN", "program": "dft", "energy_above_hull_meV_per_atom": 0, "magnetic_order": "none"}, "notes_on_the_results": {"notes": ["Relaxing moves the nearest atoms: 5 B by between 0.09 Å inwards and 0.34 Å outwards.", "A learned potential (PET-OMat) gave DFT its first guess, and found no other low minimum by pushing the atoms around this vacancy. From the undistorted crystal, DFT reached the same energy."]}, "run_times": {"this_property": ["The learned potential PET-OMat, relaxations of a supercell with a vacancy (103 atoms, 1 defect position): 38 s on 16 vCPUs (Intel Xeon).", "r²SCAN relaxation in a fixed cell, 3 runs (3×3×3 k-mesh): from 2.2 min (104 atoms, 4 steps) to 5.2 min (103 atoms, 10 steps) on 16 vCPUs, summing to 9.9 min.", "r²SCAN single point, 2 runs (13 atoms): 1 s (6×6×6 k-mesh) and 4 s (12×12×12 k-mesh) on 4 vCPUs (AMD EPYC).", "r²SCAN single point, 2 runs (103 atoms): 40 s (3×3×3 k-mesh) and 80 s (6×6×6 k-mesh) on 16 vCPUs.", "Together these used 3.3 vCPU-hours.", "Its runs, timed or not, include those on the perfect crystal, but not any shared ones behind its element's energy."]}}